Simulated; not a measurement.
{"formula": "Ag3TaTe2Se2", "space_group": "Cmm2", "property": "spin–orbit splittings at the band edges", "method": {"name": "r²SCAN with spin–orbit coupling", "program": "dft", "known_error": "In our tests on 11 semiconductors with no atom heavier than tellurium, r²SCAN's split-off energies were typically 5% under the measured ones (in Carrier and Wei, arXiv:cond-mat/0403409), while its gaps are usually too narrow, and its spin splittings have had only one test against measurement (Sakano et al., arXiv:1205.3005)."}, "notes": ["The bands, and so the gap, were made self-consistent with spin–orbit coupling, with no atom moved.", "Coordinates of k are in the reciprocal axes of the conventional cell.", "The remaining notes are on the crystal's structure and ground state.", "r²SCAN+rVV10 puts Cu's and Ag's filled d levels too high, so such a compound's gap is typically 0.6 to 1.1 eV too narrow, and can close."], "caution": "Some of these results are doubtful; see the notes after them.", "values": {"r²SCAN_gap_without_the_coupling_eV": 1.49, "r²SCAN_gap_with_the_coupling_eV": 1.4, "valence_top_at": "near k = (0, 0.96, 0.5)", "conduction_bottom_at": "near k = (0.04, 0, 0.5)", "valence_spin_splitting_meV": 19, "valence_spin_splitting_coefficient_α_eV_Å": 0.33, "conduction_spin_splitting_meV": 21, "conduction_spin_splitting_coefficient_α_eV_Å": 0.35}, "structure": {"cell": {"a": 8.58, "b": 9.116, "c": 6.233}, "sites": [["Ag", "2a", 0, 0, 0], ["Ag", "4c", 0.25, 0.25, 0.4907], ["Ta", "2a", 0, 0, 0.4968], ["Te", "4d", 0.26, 0, 0.2484], ["Se", "4e", 0, 0.2191, 0.7258]], "relaxed_in": "r²SCAN+rVV10", "starting_structure": "a calculated one, made by putting other elements into a structure from the Materials Project or the Crystallography Open Database and relaxing it with the learned potential PET-OMat"}, "ground_state": {"method": "r²SCAN+rVV10", "program": "dft", "energy_above_hull_meV_per_atom": 73, "magnetic_order": "none"}, "notes_on_the_results": {"notes": ["Without the coupling, the valence edge at the zone-boundary point k = (0, 1, 0.5) has three levels within 258 meV. With it, the second pair of levels there lies 198 meV lower than the first, and the third 350 meV lower. The closest fit to one threefold level has a split-off energy of 208 meV, with the reverse of the coupling's sign in p orbitals. That doesn't count as a value, since unrelated levels can fit an energy so far under their spread by chance.", "Without the coupling, the conduction edge isn't a threefold level that lies clear of the other bands, so it gets no split-off energy.", "Spins at the valence edge: the band's two branches lie 19 meV apart. The edge lies 0.029 Å⁻¹ from the zone-boundary point k = (0, 1, 0.5), where time reversal makes them meet, and 3.5 meV higher than the band there. Near that point they part by 2αk, with a linear coefficient α of 0.33 eV Å along [0 1 0], 0.25 along [1 0 0], and next to nothing at right angles to both. The spins mix Rashba's pattern with Dresselhaus's. Their component along any one axis makes up at most 88% of their squared length, with each direction of k weighted by its splitting squared. But the spin–orbit field that splits the branches keeps less to one axis than the spins do, since they follow it more fully along some axes than along others. The field's share, which is the largest α² over the sum of α² along α's three principal axes, is 64%, and counts as the overall share. Rashba's pattern makes up 83% of the spins' squared length, with the same weights.", "Spins at the conduction edge: the band's two branches lie 21 meV apart. The edge lies 0.030 Å⁻¹ from the zone-boundary point k = (0, 0, 0.5), where time reversal makes them meet, and 5.6 meV lower than the band there. Near that point they part by 2αk, with a linear coefficient α of 0.35 eV Å along [1 0 0], 0.12 along [0 1 0], and next to nothing at right angles to both. The spins mix Rashba's pattern with Dresselhaus's. Their component along any one axis makes up at most 90% of their squared length, with each direction of k weighted by its splitting squared. Rashba's pattern makes up 20% of the spins' squared length, with the same weights."]}, "run_times": {"this_property": ["r²SCAN single point, 2 runs (8 atoms): 10 s (36 k-points) and 20 s (150 k-points) on 4 vCPUs (AMD EPYC).", "r²SCAN single point with band energies, 3 runs (8 atoms, 36 k-points): from 11 s (bands at 10 k-points) to 25 s (bands at 66 k-points) on 4 vCPUs (AMD EPYC), summing to 52 s.", "r²SCAN+SOC single point with band energies (8 atoms, 36 k-points, with a search for the band edges over many further k-points): 40 s on 16 vCPUs (Intel Xeon).", "Together these used 16 vCPU-minutes."]}}